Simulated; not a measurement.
{"material": "amorphous SiO₂/largely crystalline HfO₂ with an oxide layer of 50% Lu and 50% Ti", "family": "dipole layers between amorphous silica and largely crystalline hafnia", "design": {"dopant": "Lu", "codopant": "Ti", "share": 50}, "added_cations_1e14_per_cm2": {"Lu": 3.63, "Ti": 3.63}, "method": "Learned potentials made this structure. NEP89 quenched the two films, and PET-MAD relaxed them, and then, with every mass set to 25 u, melted the middle of the stack at 5000 K, held it at 3200 K for 4.5 ps, cooled it to 1400 K in 9 ps and then to 100 K, and relaxed it. r²SCAN at 500 eV (PAW, Γ point, dipole correction) then relaxed it for up to 12 steps, towards 0.12 eV/Å. Atoms tagged 0 stayed where the potentials put them, and those tagged 2 moved as one body. The undoped stacks' and crystalline oxides' values were calculated beforehand in the DFT code, with the same PAW files. A threshold shift is the vacuum step of a blank, which is the same stack with a layer of HfO₂, less this stack's.", "check_against_measurements": "This method missed its check: for six elements, differences between mean shifts were 0.32 V off, where 0.25 was allowed and predicting no change gives 0.44. That supports a large change's direction, and not its size. The other quantities are unchecked. No measured shift was compared for Lu. Measured with Ti alone, in other stacks: about +0.25 V for 1 nm of its oxide (Maeng et al., Applied Physics Letters 96, 082905, 2010).", "limits": "There is no silicon channel, gate metal or fixed charge, and the layer was put at the interface by hand. The potentials have no explicit long-range electrostatics. PET-MAD's energies favour large dipoles more than r²SCAN's do, so it probably exaggerates differences between layers. The slab's free faces can set its gap. The melt's height is fixed by an assumed volume for each oxide, which the added thickness mostly repeats.", "note": "This is one small glass. Its step scatters from glass to glass by 0.6 to 1.2 V, depending on the layer, so only the mean of many is a prediction. A state's shares are as the DFT code divides it among the atoms, and another division would give other shares.", "zero_of_the_shifts": "The blank only adds HfO₂ to HfO₂, which should shift nothing, yet its vacuum step lies 0.26 ± 0.05 V from that of the stack with no layer, for an unknown cause. So the zero of these shifts is unsure by about that much, and those from the blank were mostly more negative than the measured ones. This layer's mean shift is negative from the blank and positive from the stack with no layer, so the calculation doesn't show which way it moves a threshold.", "threshold_shift_of_all_cells_V": {"mean": -0.128, "standard_error": 0.069, "cells": 127, "mean_from_the_stack_with_no_layer": 0.135}, "r2SCAN": {"vacuum_step_hafnia_less_silica_eV": -0.374, "slab_gap_eV": 3.257, "highest_filled_state_shares": {"Si": 0.0, "O": 0.95, "Hf": 0.04, "Ti": 0.0, "Lu": 0.0}, "lowest_empty_state_shares": {"Si": 0.01, "O": 0.21, "Hf": 0.0, "Ti": 0.77, "Lu": 0.0}, "threshold_shift_V": -1.647, "largest_force_left_eV_per_angstrom": 0.108, "dopants": {"Lu": {"effective_coordination_number": 5.01, "oxygen_bond_angstrom": 2.225, "share_of_its_oxygens_on_Si": 0.21, "share_of_its_oxygens_on_Hf": 0.84}, "Ti": {"effective_coordination_number": 3.83, "oxygen_bond_angstrom": 1.826, "share_of_its_oxygens_on_Si": 0.4, "share_of_its_oxygens_on_Hf": 0.4}}, "Si_O_Si_bridges": 42, "oxygens_on_one_Si": 12, "O_O_bonds": 0}, "structure_from_the_learned_potentials": {"cell_angstrom": [10.5, 10.5, 29.0], "elements": "Si O O Si O O Si O O O O O O O O O O O Si Si O Si O O O O Si Si O O Si O O Si Si O Si O Si Si O O O O Si Si O O O O O O O Si Si O O O Si Si Si O O Si O O O Si O O O Si O Hf Hf O Hf O O O Hf O O Hf O O O O O O Hf Hf Hf O O O O Hf O Hf Hf O O Hf Hf O O Hf O Hf Hf O Hf O Hf O Hf O O O O O Hf O O Hf O O O Hf O O O O O O O O O O O Hf O Hf O Ti O O O O O Ti Lu Lu O Ti O O O O Lu O O Ti O Lu", "tags": "1101100101110010011011110110010001000101000001111001001000110110100010101112221221122122211212112222111212211222211211112211221211212112212211121111111111111111111111", "positions_angstrom": [[3.786, 10.199, 12.125], [3.568, 6.688, 9.914], [6.627, 9.704, 5.5], [1.9, 0.749, 14.111], [5.346, 5.658, 11.668], [6.718, 4.893, 7.694], [4.509, 2.993, 8.407], [5.885, 2.902, 9.237], [7.6, 8.615, 7.791], [0.238, 10.229, 10.389], [9.22, 6.933, 16.057], [7.904, 0.513, 12.509], [5.556, 5.339, 5.356], [1.045, 4.351, 6.017], [3.991, 9.346, 9.706], [8.348, 3.036, 8.357], [1.243, 9.675, 5.63], [7.404, 4.647, 10.302], [9.235, 4.636, 12.03], [0.204, 8.68, 6.407], [3.395, 8.613, 11.965], [6.906, 9.902, 11.875], [0.672, 2.156, 10.825], [1.505, 8.065, 10.169], [4.457, 6.346, 7.476], [0.856, 0.456, 12.889], [3.099, 8.165, 10.417], [7.862, 9.688, 6.576], [9.864, 2.401, 6.32], [10.375, 5.226, 13.042], [4.021, 10.445, 8.516], [7.293, 3.114, 5.908], [2.915, 6.08, 5.383], [0.822, 3.559, 10.037], [3.371, 5.82, 8.539], [4.822, 3.277, 6.827], [7.117, 3.914, 8.937], [8.007, 9.294, 15.245], [1.555, 5.878, 6.273], [6.808, 5.943, 11.105], [3.652, 4.265, 8.956], [3.831, 10.454, 5.396], [1.917, 5.953, 7.854], [3.85, 1.557, 8.606], [6.113, 4.17, 6.355], [1.125, 0.719, 11.292], [6.866, 7.148, 10.007], [2.382, 9.02, 17.687], [5.36, 10.487, 11.986], [1.891, 1.73, 6.249], [5.171, 9.845, 7.534], [8.653, 3.311, 12.773], [8.015, 0.734, 7.065], [0.844, 2.901, 6.753], [10.331, 5.748, 16.327], [9.223, 9.119, 5.898], [2.683, 10.059, 7.681], [0.941, 3.118, 8.367], [0.192, 8.825, 9.603], [7.721, 8.404, 9.43], [2.395, 0.167, 6.194], [8.1, 5.919, 12.198], [7.088, 8.506, 12.681], [8.362, 2.306, 6.886], [9.274, 8.102, 9.872], [4.749, 7.971, 5.477], [0.517, 7.113, 6.015], [4.431, 6.442, 5.862], [7.212, 9.702, 10.278], [0.293, 8.938, 8.014], [9.971, 4.374, 10.574], [5.069, 9.499, 5.935], [1.412, 0.101, 15.524], [6.108, 2.169, 19.499], [8.009, 7.587, 14.198], [3.651, 9.106, 21.824], [4.768, 7.357, 22.113], [6.133, 0.354, 23.586], [10.17, 7.415, 19.965], [3.649, 5.611, 21.825], [4.766, 0.356, 22.11], [7.465, 7.34, 19.865], [9.997, 4.138, 16.174], [7.432, 9.1, 23.214], [3.651, 2.108, 21.823], [7.405, 3.751, 19.807], [8.901, 5.603, 21.825], [6.177, 2.1, 21.627], [8.576, 0.35, 23.636], [10.275, 1.982, 17.845], [8.857, 7.446, 18.372], [2.183, 9.104, 23.218], [1.229, 5.589, 19.53], [3.327, 3.858, 23.637], [2.261, 2.335, 17.282], [4.914, 3.953, 19.858], [8.576, 3.849, 23.635], [4.766, 3.859, 22.111], [8.581, 7.352, 23.642], [7.428, 2.1, 23.212], [3.419, 0.323, 17.524], [7.553, 9.109, 18.019], [2.658, 5.625, 18.007], [2.18, 2.107, 23.213], [3.607, 7.464, 18.142], [0.884, 3.857, 23.587], [8.902, 9.1, 21.824], [6.196, 8.976, 19.502], [3.389, 0.26, 13.617], [10.02, 7.352, 22.116], [10.016, 3.852, 22.112], [0.931, 9.095, 21.634], [7.431, 5.601, 23.214], [10.351, 0.331, 20.04], [1.014, 9.175, 19.385], [3.332, 7.359, 23.644], [1.007, 2.01, 19.48], [9.56, 1.345, 15.061], [6.731, 1.874, 14.702], [4.059, 7.124, 16.115], [6.179, 9.098, 21.63], [6.139, 7.352, 23.587], [0.565, 2.381, 16.062], [5.261, 5.618, 17.862], [6.134, 3.855, 23.585], [2.18, 5.607, 23.217], [4.895, 9.354, 17.938], [0.927, 2.1, 21.629], [10.24, 3.859, 19.897], [3.679, 3.84, 18.115], [6.178, 5.602, 21.629], [5.526, 0.313, 20.066], [0.929, 5.601, 21.631], [2.237, 3.725, 19.574], [1.139, 6.047, 15.42], [3.326, 0.358, 23.636], [8.9, 2.099, 21.821], [2.186, 7.434, 19.676], [0.889, 7.351, 23.592], [0.885, 0.356, 23.586], [2.295, 0.438, 19.314], [6.488, 5.549, 19.524], [4.911, 7.371, 19.833], [10.016, 0.351, 22.112], [4.538, 1.966, 18.274], [5.192, 5.82, 15.992], [0.026, 5.923, 17.927], [2.043, 2.309, 14.523], [2.055, 4.33, 10.754], [7.319, 1.784, 17.927], [7.955, 5.589, 18.087], [3.533, 4.905, 11.858], [6.705, 0.181, 16.545], [8.802, 3.572, 18.266], [3.998, 3.567, 12.849], [0.956, 6.489, 13.664], [2.751, 0.543, 11.158], [4.422, 4.069, 15.968], [6.624, 6.408, 14.986], [2.551, 6.125, 12.864], [10.133, 9.33, 15.705], [10.254, 8.922, 17.775], [10.227, 7.941, 13.886], [8.252, 1.793, 13.76], [4.645, 0.686, 15.966], [4.518, 2.416, 14.632]]}, "structure_after_r2SCAN": {"cell_angstrom": [10.5, 10.5, 29.0], "elements": "Si O O Si O O Si O O O O O O O O O O O Si Si O Si O O O O Si Si O O Si O O Si Si O Si O Si Si O O O O Si Si O O O O O O O Si Si O O O Si Si Si O O Si O O O Si O O O Si O Hf Hf O Hf O O O Hf O O Hf O O O O O O Hf Hf Hf O O O O Hf O Hf Hf O O Hf Hf O O Hf O Hf Hf O Hf O Hf O Hf O O O O O Hf O O Hf O O O Hf O O O O O O O O O O O Hf O Hf O Ti O O O O O Ti Lu Lu O Ti O O O O Lu O O Ti O Lu", "tags": "1101100101110010011011110110010001000101000001111001001000110110100010101112221221122122211212112222111212211222211211112211221211212112212211121111111111111111111111", "positions_angstrom": [[3.726, 10.336, 11.978], [3.496, 6.732, 9.895], [6.627, 9.704, 5.5], [1.845, 0.923, 13.926], [5.267, 5.771, 11.583], [6.718, 4.893, 7.694], [4.509, 2.993, 8.407], [5.891, 2.894, 9.224], [7.6, 8.615, 7.791], [0.159, 10.392, 10.211], [8.99, 7.016, 15.693], [7.832, 0.649, 12.282], [5.556, 5.339, 5.356], [1.045, 4.351, 6.017], [3.979, 9.332, 9.684], [8.348, 3.036, 8.357], [1.243, 9.675, 5.63], [7.334, 4.695, 10.291], [9.162, 4.782, 11.88], [0.204, 8.68, 6.407], [3.37, 8.732, 11.956], [6.806, 10.05, 11.685], [0.634, 2.31, 10.859], [1.444, 8.17, 10.241], [4.457, 6.346, 7.476], [0.806, 0.459, 12.752], [3.051, 8.21, 10.44], [7.862, 9.688, 6.576], [9.864, 2.401, 6.32], [10.338, 5.399, 12.818], [4.021, 10.445, 8.516], [7.293, 3.114, 5.908], [2.915, 6.08, 5.383], [0.748, 3.664, 9.981], [3.371, 5.82, 8.539], [4.822, 3.277, 6.827], [7.117, 3.914, 8.937], [7.865, 9.455, 14.962], [1.555, 5.878, 6.273], [6.727, 6.029, 11.034], [3.652, 4.265, 8.956], [3.831, 10.454, 5.396], [1.917, 5.953, 7.854], [3.85, 1.557, 8.606], [6.113, 4.17, 6.355], [1.054, 0.818, 11.172], [6.811, 7.203, 9.918], [2.164, 9.162, 17.373], [5.283, 10.671, 11.777], [1.891, 1.73, 6.249], [5.171, 9.845, 7.534], [8.589, 3.463, 12.63], [8.015, 0.734, 7.065], [0.844, 2.901, 6.753], [10.127, 5.896, 16.011], [9.223, 9.119, 5.898], [2.683, 10.059, 7.681], [0.941, 3.118, 8.367], [0.145, 8.902, 9.6], [7.685, 8.461, 9.41], [2.395, 0.167, 6.194], [8.025, 6.061, 12.104], [6.94, 8.642, 12.451], [8.362, 2.306, 6.886], [9.228, 8.194, 9.911], [4.749, 7.971, 5.477], [0.517, 7.113, 6.015], [4.431, 6.442, 5.862], [7.127, 9.816, 10.102], [0.293, 8.938, 8.014], [9.871, 4.48, 10.416], [5.069, 9.499, 5.935], [1.421, 0.299, 15.369], [5.858, 2.333, 19.152], [7.866, 7.718, 13.98], [3.41, 9.279, 21.473], [4.528, 7.53, 21.761], [5.893, 0.528, 23.234], [9.931, 7.605, 19.608], [3.409, 5.784, 21.473], [4.525, 0.529, 21.759], [7.235, 7.507, 19.52], [9.787, 4.303, 15.802], [7.191, 9.273, 22.862], [3.41, 2.281, 21.471], [7.161, 3.915, 19.464], [8.661, 5.776, 21.473], [5.937, 2.273, 21.275], [8.335, 0.523, 23.284], [10.058, 2.168, 17.496], [8.625, 7.615, 18.032], [1.943, 9.278, 22.866], [1.002, 5.742, 19.2], [3.086, 4.031, 23.285], [2.039, 2.588, 16.956], [4.688, 4.153, 19.485], [8.335, 4.022, 23.283], [4.525, 4.032, 21.759], [8.34, 7.525, 23.29], [7.188, 2.273, 22.86], [3.178, 0.458, 17.171], [7.342, 9.282, 17.713], [2.427, 5.78, 17.68], [1.94, 2.28, 22.861], [3.378, 7.604, 17.821], [0.644, 4.03, 23.235], [8.662, 9.273, 21.472], [5.958, 9.142, 19.171], [3.341, 0.487, 13.423], [9.779, 7.525, 21.765], [9.775, 4.025, 21.76], [0.691, 9.268, 21.282], [7.19, 5.774, 22.862], [10.113, 0.497, 19.68], [0.78, 9.335, 19.034], [3.092, 7.532, 23.292], [0.769, 2.182, 19.153], [9.481, 1.403, 14.774], [6.624, 2.029, 14.44], [3.768, 7.308, 15.753], [5.939, 9.271, 21.278], [5.898, 7.525, 23.235], [0.397, 2.6, 15.761], [5.037, 5.93, 17.519], [5.894, 4.028, 23.233], [1.94, 5.78, 22.865], [4.688, 9.518, 17.574], [0.687, 2.273, 21.277], [10.0, 4.026, 19.551], [3.43, 4.0, 17.791], [5.938, 5.775, 21.277], [5.278, 0.478, 19.711], [0.688, 5.774, 21.279], [2.008, 3.892, 19.268], [0.98, 6.217, 15.181], [3.086, 0.531, 23.284], [8.66, 2.272, 21.469], [1.952, 7.588, 19.342], [0.649, 7.524, 23.24], [0.644, 0.53, 23.235], [2.048, 0.618, 18.931], [6.261, 5.726, 19.18], [4.674, 7.555, 19.511], [9.776, 0.524, 21.76], [4.269, 2.128, 17.964], [4.937, 6.036, 15.663], [-0.211, 6.071, 17.603], [1.879, 2.502, 14.221], [1.942, 4.54, 10.605], [7.079, 1.935, 17.594], [7.726, 5.752, 17.744], [3.432, 5.054, 11.702], [6.506, 0.284, 16.276], [8.559, 3.732, 17.937], [3.883, 3.648, 12.584], [0.876, 6.702, 13.446], [2.665, 0.598, 10.972], [4.238, 4.251, 15.687], [6.39, 6.634, 14.699], [2.518, 6.287, 12.714], [10.004, 9.614, 15.357], [10.039, 9.07, 17.396], [10.164, 8.141, 13.635], [8.15, 1.92, 13.541], [4.482, 0.888, 15.689], [4.438, 2.594, 14.388]]}, "run_times": ["melt and quench of 2 cells with the learned potential PET-MAD, 64 runs (166 atoms): 2,174 to 5,168 s each on 4 vCPUs (AMD EPYC, Intel Xeon).", "r²SCAN relaxation, 128 runs (166 atoms): 127 to 1,199 s each on 16 vCPUs (AMD EPYC, Intel Xeon).", "HSE06 single point, 3 runs (166 atoms): 508 to 997 s each on 16 vCPUs (AMD EPYC, Intel Xeon)."]}